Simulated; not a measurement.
{"formula": "Pt7Ag", "space_group": "Fm-3m", "property": "electric field gradients and quadrupole couplings", "method": {"name": "r²SCAN", "program": "dft", "known_error": "These runs use's own PAW data, which differ from the ground state's."}, "notes": ["The gradients are for atoms at rest. Vzz is the tensor's principal value of largest size. A site's number counts its element's sites in the structure's order.", "Spin–orbit coupling is left out, which can move the gradients at and beside Pt. In our tests it moved some heavy elements' by next to nothing, and Bi's in Bi₂Se₃ by over half."], "caution": "Some of these results are doubtful; see the notes after them.", "structure": {"cell": {"a": 7.902}, "sites": [["Pt", "4a", 0, 0, 0], ["Pt", "24d", 0, 0.25, 0.25], ["Ag", "4b", 0.5, 0.5, 0.5]], "relaxed_in": "r²SCAN", "starting_structure": "a calculated one from the Alexandria database"}, "values": {"sites": {"Pt1": {"Vzz_1e21_V_per_m2": 0.0}, "Pt2": {"Vzz_1e21_V_per_m2": -2.5, "asymmetry": 0.68, "Vzz_axis": "along ⟨110⟩ (towards a neighbouring Ag)"}, "Ag": {"Vzz_1e21_V_per_m2": 0.0}}}, "ground_state": {"method": "r²SCAN", "program": "dft", "energy_above_hull_meV_per_atom": 6, "magnetic_order": "none"}, "notes_on_the_results": {"notes": ["At Pt2, a coarser mesh of k-points changes the gradient by 9%.", "By Löwdin's projections in the DFT code, Pt2's d orbitals hold 8.98 electrons, and dxy + dx²−y² − (dxz + dyz)/2 − dz² is −0.13, with z along the axis of Vzz. These counts move charge from anions to cations, so they compare only between sites with like neighbours, and to about 0.03 electron. A positive imbalance makes Vzz more positive, but uneven p orbitals, which aren't counted, often outweigh it.", "The gradient at Pt2 is what is left of large parts that cancel.", "We haven't compared a gradient at Pt2 with measurement, so the known error doesn't cover it."]}, "run_times": {"this_property": ["r²SCAN single point with electric field gradients (8 atoms, 15×15×15 k-mesh): 27 s on 4 vCPUs (Intel Xeon).", "r²SCAN single point with electric field gradients on a coarser k-mesh as a check (8 atoms, 12×12×12 k-mesh): 16 s on 4 vCPUs (Intel Xeon).", "r²SCAN single point (8 atoms, 9×9×9 k-mesh): 8 s on 4 vCPUs (AMD EPYC).", "Together these used 3.4 vCPU-minutes."]}}